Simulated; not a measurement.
{"formula": "PtIn2I8", "space_group": "C2/m", "property": "orbital make-up of the electronic states", "method": {"name": "r²SCAN+rVV10, with Löwdin's projections of the states", "program": "our DFT code", "known_error": "In our tests on 61 crystals, our DFT code and VASP agreed within 0.05 eV on a centre and 1 point on a share nine times in ten, but another choice of orbitals often changes a share by 10 to 60% of itself, and typically moves a centre by 0.1 eV, or by 0.3 for an early metal's d and 0.7 for a metal's p."}, "notes": ["Our DFT code projects the states on free atoms' orbitals, made orthogonal by Löwdin's method, and our own script averages over energy, so counts and shares are approximate.", "A shell's centre is the mean energy of the middle 80% of its filled states, over all its element's atoms, and its marks are the means around their 10% and 90% points. Its count includes its share of the bonds, so a formally empty shell has one too.", "Energies are from the valence-band top, and states are counted down to −12 eV, or −17 for In 5s, In 5p and I 5p. A shell may have gaps between its marks, so its centre is a mean and needn't be a level. Weight in a distant band can pull a mark far out, and the centre too.", "The shares of the highest filled and the lowest empty state are means over any states that are degenerate with them. Those within 0.3 eV can differ, since a flatter band nearby can outweigh that state.", "The rest of the states lies in shells that aren't named, such as most elements' outer s, or in no orbital, as between the atoms. Most metals' empty p shells aren't projected on, so their neighbours' counts and shares take in part of that weight.", "These states are calculated without spin–orbit coupling, which would split I 5p, In 5p and Pt 5d."], "caution": "The crystal's structure or ground state is in some doubt; see the notes after the results.", "values": {"filled_shells": {"Pt 5d": {"electrons_per_atom": 8.9, "centre_eV": -1.9, "lower_mark_eV": -4.3, "upper_mark_eV": -0.3}, "In 5s": {"electrons_per_atom": 1.1, "centre_eV": -5.87, "lower_mark_eV": -12.3, "upper_mark_eV": -3.3}, "In 5p": {"electrons_per_atom": 1.6, "centre_eV": null, "lower_mark_eV": null, "upper_mark_eV": -1.4}, "I 5p": {"electrons_per_atom": 5.2, "centre_eV": -1.82, "lower_mark_eV": -4.2, "upper_mark_eV": -0.4}}, "shares_within_0.3_eV_of_the_valence_band_top_percent": {"I 5p": 76, "Pt 5d": 22, "In 5p": 1, "the rest": 2}, "shares_within_0.3_eV_of_the_conduction_band_bottom_percent": {"I 5p": 56, "Pt 5d": 36, "In 5p": 2, "the rest": 6}, "shares_of_the_highest_filled_state_percent": {"I 5p": 84, "Pt 5d": 15, "the rest": 1}, "shares_of_the_lowest_empty_state_percent": {"I 5p": 54, "Pt 5d": 36, "In 5p": 3, "the rest": 7}}, "structure": {"cell": {"a": 14.207, "b": 8.226, "c": 7.861, "beta": 94.53}, "sites": [["Pt", "2a", 0, 0, 0], ["In", "4i", 0.2166, 0, 0.34], ["I", "4i", 0.1641, 0, 0.6617], ["I", "4i", 0.4023, 0, 0.3142], ["I", "8j", 0.1133, 0.2278, 0.1311]], "relaxed_in": "r²SCAN+rVV10", "starting_structure": "a calculated one, made by putting other elements into a structure from the Materials Project or the Crystallography Open Database and relaxing it with the learned potential PET-OMat"}, "ground_state": {"method": "r²SCAN+rVV10", "program": "our DFT code", "energy_above_hull_meV_per_atom": 55, "magnetic_order": "none"}, "notes_on_the_results": {"notes": ["Part of In 5p lies far down, among the s bands, which pull its lower mark down to −12.3 eV, and can pull its centre too, which comes out at −4.97 eV, so neither is given as a value.", "The remaining notes are on the crystal's structure and ground state.", "The crystal's relaxation moved far from the starting structure.", "In our tests on crystals of molecules, so narrow a gap in r²SCAN+rVV10 was typically 25 to 40% narrower than HSE06's."]}, "run_times": {"this_property": ["Our DFT code, r²SCAN+rVV10 single point with density of states (11 atoms, 4×4×4 k-mesh, 448-point k-mesh for the density of states): 42 s on 16 vCPUs (Intel Xeon)."]}}